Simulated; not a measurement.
{"formula": "RbCu2TaTe4", "space_group": "Ama2", "property": "dielectric response", "method": {"name": "r²SCAN perturbation theory for the field, and r²SCAN+rVV10 finite displacements for the vibrations, at 0 K", "program": "dft", "known_error": "In our tests against measurements, in r²SCAN, electronic permittivities over 5, in transition metals' compounds, were typically 16% too high (12 crystals), and static ones under 20 in those compounds were 13% off (10, mostly measured at room temperature)."}, "notes": ["In our tests on crystals that have gaps under 1.5 eV and no Pb or Bi, the electronic permittivity was up to 40% off.", "Our six compounds of Cu had electronic permittivities 15 to 38% too high.", "The indices and the reflectance, at normal incidence, hold well below the gap and above the vibrations, and the polarisability is by Clausius and Mossotti's relation. A single permittivity is a mean over directions, and the single index and the reflectance follow from the mean electronic permittivity. The principal indices are listed lowest first, and the birefringence is their spread.", "Tensors have x along a and y in the plane of a and b, and a Born tensor is that of the atom at its site's listed position, with a row for each direction of the field. An element's sites are numbered in the structure's order.", "The listed frequencies are harmonic, at Γ and transverse, with each degenerate set given once. Stability away from Γ wasn't calculated.", "The static permittivity is for a cell that keeps its shape, so it leaves out any part from a piezoelectric strain.", "The values leave out spin–orbit coupling.", "The remaining notes are on the crystal's structure and ground state.", "r²SCAN+rVV10 puts Cu's and Ag's filled d levels too high, so such a compound's gap is typically 0.6 to 1.1 eV too narrow, and can close."], "caution": "Some of these results are doubtful; see the notes after them.", "structure": {"cell": {"a": 8.153, "b": 20.351, "c": 5.95}, "sites": [["Rb", "4b", 0.25, 0.186, 0], ["Cu", "4a", 0, 0, 0.2538], ["Cu", "4b", 0.25, 0.396, 0.2438], ["Ta", "4b", 0.25, 0.3957, 0.7435], ["Te", "4b", 0.25, 0.2907, 0.491], ["Te", "4b", 0.25, 0.5018, 0.4845], ["Te", "8c", 0.0123, 0.1052, 0.4985]], "relaxed_in": "r²SCAN+rVV10", "starting_structure": "a calculated one from the Materials Project"}, "values": {"static_permittivity": 9.59, "electronic_permittivity": 6.9, "ionic_permittivity": 2.69, "refractive_index": 2.63, "principal_refractive_indices": [2.519, 2.625, 2.731], "birefringence": 0.212, "reflectance_below_the_gap": 0.201, "electronic_polarisability_Å3_per_formula_unit": 39.1, "static_permittivity_tensor": [[11.5, 0, 0], [0, 8.44, 0], [0, 0, 8.83]], "electronic_permittivity_tensor": [[6.89, 0, 0], [0, 6.35, 0], [0, 0, 7.46]], "born_charges_e": [{"site": "Rb", "mean": 1.51, "tensor": [[1.47, 0, 0], [0, 1.7, 0.02], [0, 0.01, 1.36]]}, {"site": "Cu1", "mean": 0.22, "tensor": [[0.18, -0.04, 0], [-0.03, 0.16, 0], [0, 0, 0.31]]}, {"site": "Cu2", "mean": 0.25, "tensor": [[0.28, 0, 0], [0, 0.27, -0.09], [0, -0.05, 0.2]]}, {"site": "Ta", "mean": 1.55, "tensor": [[1.25, 0, 0], [0, 1.14, 0.49], [0, 0.62, 2.25]]}, {"site": "Te1", "mean": -1.24, "tensor": [[-0.25, 0, 0], [0, -1.98, -0.66], [0, -1.32, -1.5]]}, {"site": "Te2", "mean": -0.51, "tensor": [[0.05, 0, 0], [0, -1.08, 0.62], [0, 0.86, -0.49]]}, {"site": "Te3", "mean": -0.89, "tensor": [[-1.49, -0.13, -0.6], [0.1, -0.1, -0.09], [-1.07, -0.24, -1.07]]}], "infrared_active_frequencies_cm-1": [32, 36, 44, 47, 57, 57, 60, 63, 65, 66, 71, 78, 88, 89, 94, 96, 100, 110, 130, 143, 143, 149, 150, 156, 161, 168, 168, 168, 172, 185, 191, 227, 227, 228, 230, 231], "permittivity_that_each_adds": [0.15, 1.27, 0.02, 0.0, 0.0, 0.21, 0.13, 0.21, 0.01, 0.0, 0.12, 0.13, 0.04, 0.06, 0.01, 0.03, 0.0, 0.0, 0.0, 0.0, 0.01, 0.0, 0.0, 0.03, 0.0, 0.0, 0.0, 0.0, 0.0, 0.0, 0.01, 0.04, 0.05, 0.08, 0.05, 0.01], "other_optical_frequencies_cm-1": [24, 42, 51, 68, 75, 120, 157, 169, 226], "highest_polar_longitudinal_frequency_cm-1": 233}, "ground_state": {"method": "r²SCAN+rVV10", "program": "dft", "energy_above_hull_meV_per_atom": 0, "magnetic_order": "none"}, "notes_on_the_results": {"notes": ["The least direct gap is only 1.37 eV in r²SCAN+rVV10, whose gaps are usually too narrow, so the electronic permittivity and the figures that grow with it may be too large. In our tests r²SCAN's ε∞ was 7% above measurement in GaAs, but 29% in Cu₂O, whose band edge has d states.", "Of the 2.69 that the ions add to the mean permittivity, 1.27 comes from the vibration at 36 cm⁻¹ (kinetic energy 83% Rb and 11% Te). The lowest vibration that adds 0.1 or more is at 32 cm⁻¹ (81% Te and 12% Cu), and adds 0.15. The polar vibrations' mean frequency, weighted by what each adds and taken over inverse squares, is 44 cm⁻¹.", "The lowest optical vibration's kinetic energy is 60% Te and 31% Rb, and the highest one's 47% Te and 46% Ta."]}, "run_times": {"this_property": ["r²SCAN+rVV10 finite-difference Γ-point phonons with their ground state (16 atoms, 48 k-points): 4.8 min on 16 vCPUs (AMD EPYC).", "r²SCAN DFPT permittivity and Born charges with their ground state (16 atoms, 48 k-points, further k-points of its own for the field's response): 5 s on one H100 GPU.", "Together these used 77 vCPU-minutes and 5 s of an H100."]}}